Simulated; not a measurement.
{"formula": "Co2As2O7", "space_group": "P1", "property": "refractive index and optical absorption", "method": {"name": "r²SCAN+U by independent particles, moved to HSE06's gap, without excitons, local fields, phonons or spin–orbit coupling", "program": "dft", "known_error": "We have no test on magnets, and in our tests on 54 other crystals with direct gaps over 1.2 eV, it missed the refractive index measured below the gap by 3% on average."}, "notes": ["In a magnet one shift for all transitions is crude, and those within an ion's own shell, which colour many such crystals, are missing.", "The onsets share the error of HSE06's gap. In our tests on 44 magnetic insulators of 3d metals, HSE06 missed the measured gap, mostly an edge of absorption, by 0.7 eV on average, and was usually too wide.", "The remaining notes are on the crystal's structure and ground state.", "The crystal's structure is within 0.1 Å of space group P-1.", "In our tests on oxides, the gap in r²SCAN with a U missed measured ones by 0.5 eV on average, and was about as often too wide as too narrow.", "r²SCAN+U can choose the wrong magnetic order, or give one to a crystal that really has none."], "values": {"refractive_index_at_long_wavelengths": 1.86, "electronic_permittivity": 3.48, "refractive_index_at_589_nm": 1.9, "refractive_index_at_589_nm_by_polarisation": {"at 32° from a": 1.89, "at 38° from b": 1.9, "at 50° from c": 1.91}, "birefringence_at_long_wavelengths": 0.021, "birefringence_at_589_nm": 0.022, "abbe_number": 35, "onset_of_direct_absorption_at_1_per_μm_eV": 4.24, "onset_above_band_gap_eV": 0.49, "onset_of_direct_absorption_at_10_per_μm_eV": 5.25, "direct_absorption_at_589_nm_per_μm": 0, "efficiency_of_an_ideal_solar_cell_0.5_μm_thick_by_direct_absorption_percent": 0.1}, "structure": {"cell": {"a": 6.548, "b": 6.721, "c": 6.724, "alpha": 78.94, "beta": 70.34, "gamma": 70.32}, "sites": [["Co", "1a", 0, 0, 0], ["Co", "1a", 0.0049, 0.6166, 0.3827], ["Co", "1a", 0.5, 0.5014, 0.4991], ["Co", "1a", 0.5081, 0.1153, 0.8823], ["As", "1a", 0.0416, 0.5021, 0.8949], ["As", "1a", 0.4775, 0.6001, 0.9869], ["As", "1a", 0.5199, 0.0171, 0.3961], ["As", "1a", 0.9573, 0.1159, 0.4892], ["O", "1a", 0.0144, 0.6755, 0.0595], ["O", "1a", 0.1292, 0.5782, 0.6345], ["O", "1a", 0.1432, 0.2421, 0.9674], ["O", "1a", 0.2313, 0.1154, 0.463], ["O", "1a", 0.3708, 0.5368, 0.2468], ["O", "1a", 0.3862, 0.8592, 0.9157], ["O", "1a", 0.4457, 0.4493, 0.8316], ["O", "1a", 0.5613, 0.165, 0.5475], ["O", "1a", 0.6125, 0.7577, 0.4642], ["O", "1a", 0.6276, 0.0769, 0.1359], ["O", "1a", 0.7661, 0.5044, 0.9287], ["O", "1a", 0.8574, 0.3767, 0.4186], ["O", "1a", 0.8692, 0.0427, 0.7507], ["O", "1a", 0.991, 0.9415, 0.3229]], "relaxed_in": "r²SCAN+U (U = 2.3 eV on Co)", "starting_structure": "a calculated one from the Materials Project"}, "ground_state": {"method": "r²SCAN+U", "program": "dft", "energy_above_hull_meV_per_atom": 20, "magnetic_order": "antiferromagnetic"}, "notes_on_the_results": {"notes": ["Every transition is moved up by 0.89 eV, which makes the least direct gap 3.76 eV, as in HSE06. That is also its band gap, to within 0.02 eV.", "The transition across r²SCAN+U's least direct gap is weak: its Kane energy 2|p|²/m is 0.21 eV, as a mean over polarisations. That is summed over the 2 transitions within about 0.03 eV of the lowest. The first transition at that point whose mean Kane energy is 1 eV or more lies 1.16 eV higher.", "Direct absorption that is under 1 per μm, but can still matter in a thick piece, begins at the least direct gap of 3.76 eV.", "Some polarisation reaches 1 per μm at 3.93 eV, and at 4.41 eV all of them do, a spread of 0.48 eV. The first polarisation lies at 47° from c and the last at 37° from b, 86° apart.", "Up to 11 eV, the mean ε₂, smoothed by 0.1 eV, has a peak of 2.8 at 7.3 eV.", "The remaining notes are on the crystal's structure and ground state.", "Another structure of this formula, a measured one (COD 2104872) in space group P-1 too but with its atoms arranged differently, lies 6 meV per atom below the crystal."]}, "run_times": {"this_property": ["HSE06 single point with band energies (44 atoms, 18 k-points, bands at 6 k-points, spin-polarised): 6.3 min on 32 vCPUs (Intel Xeon).", "r²SCAN+U single point with independent-particle optics (44 atoms, 90 k-points, 370 bands, k·p interpolation between the k-points, spin-polarised): 16 min on 16 vCPUs (Intel Xeon).", "r²SCAN+U single point with independent-particle optics (44 atoms, 90 k-points, 1 k-point for the optics, 105 empty bands, spin-polarised): 23 min on 16 vCPUs (Intel Xeon).", "Together these used 14 vCPU-hours."]}}